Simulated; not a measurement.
{"formula": "Zr3Ir2CuGa2Al", "space_group": "Amm2", "property": "optical response and colour of a metal", "method": {"name": "r²SCAN", "program": "dft", "known_error": "In our tests on 21 metals, its reflectance near 633 nm missed the measured one by 4 percentage points in the median, but by 19 to 28 in copper, TiN and AuAl₂, and in an earlier test by 38 in VN."}, "notes": ["The spectrum is that of independent particles, without local fields or spin–orbit coupling. The free electrons' damping isn't calculated, but taken as 0.1 eV. The transitions between bands are smeared by 0.1 eV, and their lifetimes, which would smooth peaks and dips, are left out.", "A reflectance is a flat surface's at normal incidence, and the colour is that of its mirror reflection in daylight. They and ε are means over polarisations. The film is free-standing and has that mean ε, and the sunlight is AM1.5G. The sphere is far smaller than the wavelength, and a value for a range is a mean over photon energy. The dip is the lowest clear local minimum from 390 to 750 nm, and its place is only rough.", "The lowest plasmon is taken as the first energy at which ε₁ rises through zero with an ε₂ under 2, or under 5 if that zero is sharp. The strongest peak of energy loss can lie far higher. Over 8 eV ε₁ often grazes zero, so the plasmon can be many eV wide, and another zero could have counted. Its energy hasn't been tested against measurement."], "caution": "Some of these results are doubtful; see the notes after them.", "values": {"unscreened_plasma_energy_of_free_electrons_eV": 3.52, "least_unscreened_plasma_energy_over_polarisations_eV": 1.32, "polarisation_of_plasmon_and_onset": "along a", "lowest_plasmon_eV": 16.54, "interband_onset_eV": null, "reflectance_percent": {"450 nm": 53, "550 nm": 51, "633 nm": 56, "650 nm": 57}, "permittivity_at_633_nm": {"ε1": 0.41, "ε2": 24}, "dip_in_reflectance": {"wavelength_nm": 390, "reflectance_percent": 47}, "interband_ε2": {"0.5 eV": 18, "0.75 eV": 27, "1 eV": 37, "1.25 eV": 40, "1.5 eV": 37, "2 eV": 23, "3 eV": 16, "5 eV": 12}, "colour_CIELAB": {"L*": 77, "a*": 3, "b*": 0, "C*": 3}, "sunlight_absorbed_by_an_opaque_piece_percent": 42, "daylight_through_a_10_nm_film_percent": 21, "width_of_hyperbolic_range_eV": 0.35, "absorption_of_a_small_sphere_in_water_um2_per_um3": {"400 to 700 nm": 12, "700 to 1350 nm": 3.5}, "mean_interband_ε2_from_800_to_2500_nm": 33}, "structure": {"cell": {"a": 3.392, "b": 12.525, "c": 7.174}, "sites": [["Zr", "2a", 0, 0, 0], ["Zr", "4d", 0, 0.2004, 0.4054], ["Ir", "4e", 0.5, 0.1642, 0.1084], ["Cu", "2a", 0, 0, 0.6042], ["Ga", "4e", 0.5, 0.1307, 0.7328], ["Al", "2b", 0.5, 0, 0.3451]], "relaxed_in": "r²SCAN", "starting_structure": "a calculated one from the Open Quantum Materials Database"}, "ground_state": {"method": "r²SCAN", "program": "dft", "energy_above_hull_meV_per_atom": 14, "magnetic_order": "none"}, "notes_on_the_results": {"notes": ["The free electrons' plasma energy is 3.52 eV (5.7 along a, 1.7 along b and 1.3 along c). The plasmon is given for light polarised along a, where the crystal conducts best. That polarisation's ε₁ first rises through zero at 2.12 eV, but with an ε₂ of 17 that is too damped to count as a plasmon. The lowest zero that is sharp, or has little loss, is the plasmon at 16.54 eV.", "Up to 8 eV, the mean ε₂ of the transitions between bands has a local peak of 41 at 1.2 eV. For light polarised along a, the ε₂ of the transitions between bands is already over 1 at 0.3 eV, the lowest energy that is looked at, so no onset is given. A clear window, in which it stays under 1 just above the plasmon, is looked for only where the plasmon lies under 5 eV.", "At 633 nm, by axis, ε is −0.81 + 20i along a, 2.1 + 25i along b and −0.09 + 26i along c. Depending on the polarisation, it reflects 54% along a, 56% along b and 58% along c, a contrast of 4 points.", "The absorption of a small sphere of it in water has no strong, clear peak between 0.5 and 5 eV, but rises to 47 μm² per μm³ by 5 eV. The sphere's plasmon needs ε₁ near −3.5 and a small ε₂.", "From 0.3 eV, the lowest energy that is looked at, to 0.65 eV the crystal is hyperbolic: ε₁ is negative for one polarisation and positive for another, and in both larger in size than ε₂. The loss matters least at 0.43 eV, where ε is −124 + 49i along a, 39 + 20i along b and 42 + 20i along c. Its upper end is set by the negative ε₁, and just beyond it ε is −33 + 33i along a.", "Its free electrons move almost only along one direction. Such a metal often opens a gap by a Peierls distortion, which needs a larger cell or less symmetry than the relaxation allows."]}, "run_times": {"this_property": ["r²SCAN single point with independent-particle optics (9 atoms, 396 k-points, 198-point k-mesh for the optics, 132 bands, k·p interpolation between the k-points): 1.7 min on 4 vCPUs (AMD EPYC)."]}}